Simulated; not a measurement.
{"formula": "NbVFe", "space_group": "Imma", "property": "plasma frequency and Fermi velocity", "method": {"name": "r²SCAN", "program": "The DFT code and BoltzTraP2 26.3.1", "known_error": "In our tests on 28 metals, its plasma frequencies missed the measured ones by 13% in the median and were mostly too high, most of all in the magnets Fe and FeSn, at 1.7 and 2.6 times the measured."}, "notes": ["BoltzTraP2 interpolated the bands from 343 irreducible k-points. The sums over the Fermi surface are at 300 K, without spin–orbit coupling. The plasma frequency is Drude's, unscreened. All electrons are taken to have one mean free path λ, which isn't calculated. Correlations that make electrons heavier are left out.", "These are the figures of the magnetic order that is given, and can change much with that order.", "The remaining notes are on the crystal's structure and ground state.", "r²SCAN puts the magnetic metals Cr, Fe and Co too low in energy beside many of their compounds, so one that has been made can seem unstable, most of all where that element is among its competing phases.", "r²SCAN can give a metal moments that are too large, or that the real one lacks, and can choose the wrong order."], "caution": "The crystal's structure or ground state is in some doubt; see the notes after the results.", "values": {"plasma_frequency_eV": 3.76, "rms_fermi_velocity_1e5_m_per_s": 3.11, "resistivity_times_mean_free_path_1e-16_ohm_m2": 12.0, "lowest_plasma_frequency_eV": 3.64, "highest_plasma_frequency_eV": 3.94, "resistivity_times_mean_free_path_along_best_axis_1e-16_ohm_m2": 10.7, "resistivity_times_mean_free_path_along_worst_axis_1e-16_ohm_m2": 13.0, "spin_polarisation_of_current_percent": -27}, "structure": {"cell": {"a": 4.965, "b": 4.939, "c": 6.965}, "sites": [["Nb", "4e", 0, 0.25, 0.6257], ["V", "4c", 0.25, 0.25, 0.25], ["Fe", "4a", 0, 0, 0]], "relaxed_in": "r²SCAN", "starting_structure": "a calculated one from the Alexandria database"}, "ground_state": {"method": "r²SCAN", "program": "dft", "energy_above_hull_meV_per_atom": 18, "magnetic_order": "ferrimagnetic", "kind_of_order_is_decided_in_this_method": false}, "notes_on_the_results": {"notes": ["The plasma frequency is 3.94 eV along b, 3.68 along c and 3.64 along a, with a root mean square of 3.76.", "The resistivity times λ is 10.7 × 10⁻¹⁶ Ω m² along b, 12.6 along a and 13.0 along c, with a harmonic mean of 12.0.", "The mean plasma frequency is 2.27 eV for the majority spin and 3.00 eV for the minority spin, which add in squares. In these sums the two spins have 0.52 and 0.27 states per eV and atom, with root-mean-square velocities of 2.32 and 4.23 × 10⁵ m/s. With one relaxation time, the current's spin polarisation is 27%, in favour of the minority spin.", "The remaining notes are on the crystal's structure and ground state.", "Another structure of this formula, one built by analogy with a form of NbVNi, in space group Amm2, lies 12 meV per atom below the crystal.", "The magnetic order is undecided, since the lowest states are too close to rank with confidence."]}, "run_times": {"this_property": ["r²SCAN single point with band energies, 3 runs (6 atoms, 10×10×10 k-mesh, spin-polarised): from 15 s (bands at 171 k-points) to 20 s (bands at 343 k-points) on 16 vCPUs (AMD EPYC), summing to 52 s.", "BoltzTraP2, band interpolation and Boltzmann transport, 2 runs (6 atoms, 10 bands): 8 s (171 irreducible k-points) and 8 s (343 irreducible k-points) on 4 vCPUs (AMD EPYC).", "Together these used 15 vCPU-minutes."]}}